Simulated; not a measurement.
{"material": "amorphous Al₆₇Si₂₇Zr₆ oxide", "nominal_atomic_percent": {"Al": 25.14, "O": 62.48, "Si": 10.13, "Zr": 2.25}, "how_its_cells_were_made": "The learned potential PET-MAD-S 1.6 cooled 6 melts of about 99 atoms (starting temperature 3500 to 4100 K) at 78 to 90 K/ps, with its pressure corrected to DFT's, to 45% of their starting temperature, and then to 300 K in a few ps. VASP, in r²SCAN+rVV10 without spin, then relaxed each glass's atoms and volume at 0 K. Springs kept the hot anions from pairing. So fast a quench leaves more disorder than a real glass has, and the composition may really crystallise or unmix.", "cells": 6, "density": {"method": "The volume that VASP's r²SCAN+rVV10 gave after the learned potential's quench.", "known_error": "It was 4% from the measured density (root mean square) in 45 oxide glasses and dense films.", "g_per_cm3": 3.08}, "thermal_conductivity": {"method": "Calculated by the harmonic theory of Allen and Feldman, in r²SCAN+rVV10 without spin, by our plane-wave PAW DFT code. That relaxed each cell's atoms again at its volume, to 0.003 eV/Å, and found its force constants by perturbation theory, at 500 eV and Γ. They were interpolated to 4×4×4 wavevectors, with the long-ranged forces of the Born charges. A mode's diffusivity sums its couplings to the others by the heat flux, and we gave that sum's delta function a Gaussian's standard deviation of 1.5 to 1.6 meV, which is four spacings of the lower half of the modes. The modes have Bose–Einstein statistics, and the structure is frozen at every temperature. Anharmonicity, the long free paths of sound waves, any electrons' heat and a film's interfaces are left out.", "known_error": "It usually reads low, and it failed its check on films. For about 55 bulk oxide glasses at room temperature, it gave a median 0.8 of the measured value, and 0.65 to 1.1 for eight in ten. About a quarter of those were measured as diffusivities, which we multiplied by our own heat capacities. For 19 oxide and nitride films the median was 0.8 too, but that range was 0.5 to 1.6, and it predicted the changes between one laboratory's films no better than assuming none. In–Zn and In–Ga–Zn oxides read 0.45 to 0.75, and no oxide of Hf or Zr could be checked. Other temperatures are nearly unchecked, and the cold values can be much lower still, as Si₃N₄'s was at 100 K.", "numerical_tests": "In tests on three to fourteen oxide cells each, other k-points, a higher cutoff or HSE06 moved the value at 300 K by under 2%. Twice the atoms moved Al₂O₃'s by 2%, and SiO₂'s by −1 ± 8%. VASP's force constants, with our own sum, agreed within 3% in two cells.", "at_300_k_w_per_m_k": 1.18, "its_standard_error_over_the_cells": 0.03, "by_cell_at_300_k_w_per_m_k": {"1": 1.1, "2": 1.11, "3": 1.15, "4": 1.24, "5": 1.22, "6": 1.23}, "thermal_diffusivity_at_300_k_mm2_per_s": 0.522, "by_temperature_w_per_m_k": {"100 K": 0.475, "150 K": 0.731, "200 K": 0.926, "250 K": 1.07, "300 K": 1.18, "400 K": 1.32, "500 K": 1.4, "600 K": 1.45}}, "minimum_thermal_conductivity": {"method": "Cahill and Pohl's formula, for comparison, with the speeds of sound from Voigt's averages of VASP's r²SCAN+rVV10 elastic constants. For those a learned potential proposed how the ions follow a strain.", "known_error": "For about 75 oxides and nitrides, the value at 300 K was a median 1.0 times the measured one, and 0.7 to 1.6 for eight in ten. Such cells' Young's moduli average about a fifth under the measured ones, so the speeds are probably a tenth low.", "longitudinal_and_transverse_speeds_km_per_s": [7.13, 4.06], "at_300_k_w_per_m_k": 1.3, "at_high_temperature_w_per_m_k": 1.7}, "thermodynamics": {"method": "Our harmonic sums over the same r²SCAN+rVV10 modes of our DFT code, at constant volume.", "known_error": "They weren't checked against measurements. They leave out anharmonicity, expansion, the glass transition and the configurational entropy.", "heat_capacity_j_per_g_k": {"100 K": 0.223, "150 K": 0.383, "200 K": 0.523, "250 K": 0.638, "300 K": 0.731, "400 K": 0.862, "500 K": 0.945, "600 K": 0.998}, "vibrational_entropy_at_300_k_j_per_k_and_mole_of_atoms": 13.5, "zero_point_energy_mev_per_atom": 93.7}, "vibrations": {"method": "Our sums over the same harmonic r²SCAN+rVV10 modes and Allen–Feldman diffusivities of our DFT code, with the cells pooled. A participation ratio is 1 where all atoms share a mode's energy equally.", "known_error": "They weren't checked against measurements. In four cells of various glasses, VASP's wavenumbers agreed within about 5 cm⁻¹ (root mean square). So small a cell describes the lowest band poorly, and overstates a localised mode's participation ratio.", "columns": ["per cent of the modes", "their mean diffusivity in mm²/s", "per cent of the conductivity at 300 K", "their mean participation ratio at Γ", "per cent of the infrared intensity at Γ, by the Born charges of every cell"], "by_wavenumber_per_cm": {"0 to 100": [3.0, 1.157, 10.2, 0.3, 0.3], "100 to 200": [11.5, 0.678, 22.5, 0.45, 1.6], "200 to 300": [14.2, 0.581, 22.1, 0.48, 4.5], "300 to 400": [14.1, 0.521, 17.6, 0.48, 8.5], "400 to 500": [12.2, 0.449, 11.4, 0.46, 11.6], "500 to 600": [10.5, 0.399, 7.3, 0.42, 12.2], "600 to 700": [9.4, 0.324, 4.4, 0.36, 14.4], "700 to 800": [7.6, 0.244, 2.1, 0.28, 12.4], "800 to 900": [6.3, 0.221, 1.2, 0.17, 13.7], "900 to 1000": [5.4, 0.187, 0.7, 0.13, 7.5], "1000 to 1100": [3.8, 0.148, 0.3, 0.08, 7.9], "1100 to 1200": [1.7, 0.13, 0.1, 0.05, 4.4], "1200 to 1300": [0.4, 0.094, 0.0, 0.02, 1.1]}}, "dielectric_response": {"method": "Perturbation theory in r²SCAN+rVV10 by our DFT code, on a shifted 2×2×2 mesh, with the ions' part from the harmonic modes at Γ. One soft mode can dominate that part in a cell, so these are medians over every cell.", "known_error": "These weren't themselves checked against measurements. In 356 oxide cells both constants were a median 2% above those of a method in VASP, whose static constant erred by about 25% against measured oxides. That one was 1.6 to 1.8 times too high for five of nine films with much La or Zr, and only 0.4 to 0.6 of the four highest measured constants, those of Nb₂O₅, SrTa₂O₆, LaLuO₃ and a bismuth borate.", "electronic_dielectric_constant": 2.74, "static_dielectric_constant": 7.54, "mean_born_charges_e": {"Al": 2.8, "O": -1.81, "Si": 3.21, "Zr": 4.38}}, "run_times": ["r²SCAN+rVV10 relaxation, perturbation theory with a field and Allen–Feldman sums in our DFT code, 6 runs (96 to 101 atoms): 298 to 399 s each on 16 vCPUs (AMD EPYC)."]}